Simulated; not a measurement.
{"formula": "YFe12", "space_group": "I4/mmm", "property": "plasma frequency and Fermi velocity", "method": {"name": "r²SCAN", "program": "The DFT code and BoltzTraP2 26.3.1", "known_error": "In our tests on 28 metals, its plasma frequencies missed the measured ones by 13% in the median and were mostly too high, most of all in the magnets Fe and FeSn, at 1.7 and 2.6 times the measured."}, "notes": ["BoltzTraP2 interpolated the bands from 351 irreducible k-points. The sums over the Fermi surface are at 300 K, without spin–orbit coupling. The plasma frequency is Drude's, unscreened. All electrons are taken to have one mean free path λ, which isn't calculated. Correlations that make electrons heavier are left out.", "These are the figures of the magnetic order that is given, and can change much with that order.", "The remaining notes are on the crystal's structure and ground state.", "r²SCAN puts the magnetic metals Cr, Fe and Co too low in energy beside many of their compounds, so one that has been made can seem unstable, most of all where that element is among its competing phases.", "r²SCAN can give a metal moments that are too large, or that the real one lacks, and can choose the wrong order."], "structure": {"cell": {"a": 8.47, "c": 4.78}, "sites": [["Y", "2a", 0, 0, 0], ["Fe", "8f", 0.25, 0.25, 0.25], ["Fe", "8i", 0.3583, 0, 0], ["Fe", "8j", 0.2729, 0.5, 0]], "relaxed_in": "r²SCAN", "starting_structure": "a calculated one from the Materials Project"}, "values": {"plasma_frequency_eV": 3.66, "rms_fermi_velocity_1e5_m_per_s": 3.32, "resistivity_times_mean_free_path_1e-16_ohm_m2": 16.8, "lowest_plasma_frequency_eV": 3.54, "highest_plasma_frequency_eV": 3.88, "resistivity_times_mean_free_path_along_best_axis_1e-16_ohm_m2": 14.8, "resistivity_times_mean_free_path_along_worst_axis_1e-16_ohm_m2": 18.1, "spin_polarisation_of_current_percent": 66}, "ground_state": {"method": "r²SCAN", "program": "dft", "energy_above_hull_meV_per_atom": 33, "magnetic_order": "ferromagnetic"}, "notes_on_the_results": {"notes": ["The plasma frequency is 3.54 eV in the ab plane and 3.88 along c, with a root mean square of 3.66.", "The resistivity times λ is 18.1 × 10⁻¹⁶ Ω m² in the ab plane and 14.8 along c, with a harmonic mean of 16.8.", "The mean plasma frequency is 3.34 eV for the majority spin and 1.50 eV for the minority spin, which add in squares. In these sums the two spins have 0.14 and 0.47 states per eV and atom, with root-mean-square velocities of 6.31 and 1.55 × 10⁵ m/s. With one relaxation time, the current's spin polarisation is 66%, in favour of the majority spin."]}, "run_times": {"this_property": ["r²SCAN single point with band energies, 8 runs (13 atoms, 648 k-points, spin-polarised): from 17 s (bands at 60 k-points) to 62 s (bands at 160 k-points) on 16 vCPUs, summing to 5.1 min.", "BoltzTraP2, band interpolation and Boltzmann transport, 3 runs (13 atoms, 17 bands): from 12 s (60 irreducible k-points) to 16 s (351 irreducible k-points) on 4 vCPUs (AMD EPYC), summing to 40 s.", "Together these used 85 vCPU-minutes."]}}